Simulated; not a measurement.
{"formula": "CrAl5", "space_group": "R-3c", "property": "orbital make-up of the electronic states", "method": {"name": "r²SCAN, with Löwdin's projections of the states", "program": "our DFT code", "known_error": "In our tests on 61 crystals, our DFT code and VASP agreed within 0.05 eV on a centre and 1 point on a share nine times in ten, but another choice of orbitals often changes a share by 10 to 60% of itself, and typically moves a centre by 0.1 eV, or by 0.3 for an early metal's d and 0.7 for a metal's p."}, "notes": ["Our DFT code projects the states on free atoms' orbitals, made orthogonal by Löwdin's method, and our own script averages over energy, so counts and shares are approximate.", "A shell's centre is the mean energy of the middle 80% of its filled states, over all its element's atoms, and its marks are the means around their 10% and 90% points. Its count includes its share of the bonds, so a formally empty shell has one too.", "Energies are from the Fermi level, and states are counted down to −17 eV. A shell may have gaps between its marks, so its centre is a mean and needn't be a level. Weight in a distant band can pull a mark far out, and the centre too.", "Densities of states are of both spins, and are converged to about 5%, except beside narrow peaks and in dips. Those at the Fermi level are averaged over about 0.1 eV, so beside a steep edge they take in its tail.", "The rest of the states lies in shells that aren't named, such as most elements' outer s, or in no orbital, as between the atoms. Most metals' empty p shells aren't projected on, so their neighbours' counts and shares take in part of that weight.", "The remaining notes are on the crystal's structure and ground state.", "r²SCAN puts the magnetic metals Cr, Fe and Co too low in energy beside many of their compounds, so one that has been made can seem unstable, most of all where that element is among its competing phases.", "r²SCAN can give a metal moments that are too large, or that the real one lacks, and can choose the wrong order."], "values": {"filled_shells": {"Cr 3d": {"electrons_per_atom": 5.4, "centre_eV": -1.76, "lower_mark_eV": -4.1, "upper_mark_eV": -0.4}, "Al 3p": {"electrons_per_atom": 2.1, "centre_eV": -4.47, "lower_mark_eV": -8.9, "upper_mark_eV": -1.1}}, "states_at_the_fermi_level_per_eV_per_atom": 0.32, "mean_states_per_eV_per_atom_in_ranges_from_the_fermi_level": {"−1.5 to 0 eV": 0.49, "−0.3 to 0 eV": 0.36, "0 to 0.3 eV": 0.3, "0 to 1.5 eV": 0.43}, "shares_at_the_fermi_level_percent": {"Cr 3d": 49, "Al 3p": 36, "the rest": 15}, "states_at_the_fermi_level_per_eV_per_atom_of_its_element": {"Cr 3d": 0.95, "Al 3p": 0.14}}, "structure": {"cell": {"a": 4.834, "c": 26.26}, "sites": [["Cr", "6b", 0, 0, 0], ["Al", "12c", 0, 0, 0.1684], ["Al", "18e", 0.3435, 0, 0.25]], "relaxed_in": "r²SCAN", "starting_structure": "a guess, made by putting other elements into another crystal's structure, and relaxing or resizing it with learned potentials"}, "ground_state": {"method": "r²SCAN", "program": "our DFT code", "energy_above_hull_meV_per_atom": 50, "magnetic_order": "antiferromagnetic"}, "notes_on_the_results": {"notes": ["Within 1.5 eV of the Fermi level the density of states, per eV and atom and averaged over about 0.1 eV, is highest (0.72) at the lower end of that range. Within 1.5 eV of the Fermi level it is lowest (0.27) at +0.45 eV."]}, "run_times": {"this_property": ["Our DFT code, r²SCAN single point with density of states (12 atoms, 9×9×9 k-mesh, 16×16×16 k-mesh for the density of states, spin-polarised): 64 s on 16 vCPUs (AMD EPYC)."]}}